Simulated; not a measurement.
{"formula": "RhBO3", "space_group": "R-3c", "property": "infrared spectrum", "method": {"name": "r²SCAN, from the harmonic vibrations at Γ and the Born charges", "program": "dft", "known_error": "In our tests of r²SCAN on 200 measured infrared and Raman lines of 41 crystals, half of the frequencies were within 1.6% and nine in ten within 7%, soft ones worst, but no intensity was compared with a measurement."}, "notes": ["By symmetry, the optical modes are A1g + 4Eg, seen in Raman spectra alone; 3A2u + 5Eu, seen in infrared spectra alone; and 2A1u + 3A2g, seen in neither.", "The lines are at their harmonic, transverse frequencies. Stability away from Γ wasn't calculated. Only some are described one by one, mostly the strongest. Intensities are areas, averaged over directions and for a mole of the formula as it's written. A relative one has the largest as 100, and is null where symmetry forbids the line. Brackets give the direction of the field that is absorbed. Only the main shares of the kinetic energy are given. A line with no motion named may still stretch bonds.", "The remaining notes are on the crystal's structure and ground state.", "In our tests on compounds of Rh, Ir, Pd, Pt or Au with oxygen or a halogen, the gap in r²SCAN was typically 30 to 50% narrower than HSE06's, which may itself be too wide."], "structure": {"cell": {"a": 4.651, "c": 14.433}, "sites": [["Rh", "6b", 0, 0, 0], ["B", "6a", 0, 0, 0.25], ["O", "18e", 0.295, 0, 0.25]], "relaxed_in": "r²SCAN", "starting_structure": "a calculated one from the Materials Cloud three-dimensional crystals database, as copied in the data set Massive Atomic Diversity"}, "values": {"infrared_active_lines": 8, "strongest_line_cm-1": 1250, "its_intensity_km_per_mol": 2575, "total_intensity_km_per_mol": 3399, "highest_polar_longitudinal_frequency_cm-1": 1330, "lines": [{"frequency_cm-1": 271, "symmetry": "Eu (⊥ c)", "relative_intensity": 0, "raman_active": false, "kinetic_energy": "O 95%", "motion": "turns BO₃ groups"}, {"frequency_cm-1": 289, "symmetry": "A2u (∥ c)", "relative_intensity": 2, "raman_active": false, "kinetic_energy": "O 78%, Rh 20%"}, {"frequency_cm-1": 488, "symmetry": "A2u (∥ c)", "relative_intensity": 2, "raman_active": false, "kinetic_energy": "O 47%, B 39%", "motion": "stretches Rh–O"}, {"frequency_cm-1": 522, "symmetry": "Eu (⊥ c)", "relative_intensity": 7, "raman_active": false, "kinetic_energy": "O 51%, Rh 31%, B 18%", "motion": "stretches Rh–O"}, {"frequency_cm-1": 697, "symmetry": "Eu (⊥ c)", "relative_intensity": 10, "raman_active": false, "kinetic_energy": "O 93%", "motion": "bends BO₃ groups"}, {"frequency_cm-1": 716, "symmetry": "A2u (∥ c)", "relative_intensity": 11, "raman_active": false, "kinetic_energy": "B 52%, O 46%", "motion": "bends BO₃ groups"}, {"frequency_cm-1": 1250, "symmetry": "Eu (⊥ c)", "relative_intensity": 100, "raman_active": false, "kinetic_energy": "B 70%, O 30%", "motion": "stretches B–O antisymmetrically"}, {"frequency_cm-1": 1299, "symmetry": "Eg", "relative_intensity": null, "raman_active": true, "kinetic_energy": "B 71%, O 29%", "motion": "stretches B–O antisymmetrically"}], "all_absorbing_lines_cm-1": [271, 281, 289, 488, 522, 697, 716, 1250], "their_relative_intensities": [0, 0, 2, 2, 7, 10, 11, 100]}, "ground_state": {"method": "r²SCAN", "program": "dft", "energy_above_hull_meV_per_atom": 0, "magnetic_order": "none"}, "notes_on_the_results": {"notes": ["The Born charges, as means over directions and each element's atoms, are 2.37 for Rh, 2.24 for B and −1.54 for O."]}, "run_times": {"this_property": ["r²SCAN DFPT Γ-point phonons, permittivity and Born charges with their ground state (10 atoms, 196 k-points, 256-point k-mesh for the field's response in a reduced basis): 4.1 min on 16 vCPUs (AMD EPYC)."]}}